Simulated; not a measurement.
{"series": "Capture at the (0/-1) level of Al_In in bixbyite In₂O₃, alone and with a neighbouring defect", "what_changes": "the neighbour", "about": "These values are gathered from the members' own records, and the series may have further members that aren't given here. A pair of members is compared in the methods that have both. The methods disagree on it if two put it in opposite orders, each by more than any stated margin, and it's otherwise too close to tell if one is within that margin. Signs are counted likewise. A percentage is null where the mean size is within the margin. Agreement between methods doesn't show that they're right.", "quantities": [{"quantity": "the level above the valence band, in eV", "methods_and_checks": ["DFT, in supercells of 120 to 224 sites, with the screened hybrid HSE06, r²SCAN with 1/ε∞ of exact exchange (DD-r²SCAN), the middle-range hybrid HISS and plain r²SCAN. Each has its own band edges and its own curves, along the line between the two charges' minima. A small v is a vacancy. HSE06's levels passed their lab check, missing 55 measured ones, mostly in Si, Ge and GaN, by 0.13 eV on average (10% of the gap), while HISS's and r²SCAN's failed it. HSE06's differences within a host missed by 0.14 eV, nearly their own mean size, its only three in oxides were about 0.4 eV too shallow, and no gate oxide or silicon nitride was checked."], "members": [{"member": "Al_In–N_O", "note": "It lies on site 1 of In's 2 kinds (6 O at a mean 2.18 Å in the crystal). Its own record has further notes.", "HSE06": 2.15, "DD-r²SCAN": 2.77, "HISS": 2.77, "r²SCAN": 1.5}, {"member": "Al_In–Mg_In", "note": "It lies on site 1 of In's 2 kinds (6 O at a mean 2.18 Å in the crystal) and site 2 of In's 2 kinds (6 O at a mean 2.19 Å in the crystal). Its own record has further notes. The search for starts, in HSE06 or r²SCAN, met a state well under its own lowest Al_In–Mg_In(0), at this charge or another, in which the host had rearranged further or another defect had formed. That state wasn't taken as a start.", "HSE06": 0.95, "DD-r²SCAN": 1.5, "HISS": 1.45, "r²SCAN": 0.38}, {"member": "Al_In–Zn_In", "note": "It lies on site 1 of In's 2 kinds (6 O at a mean 2.18 Å in the crystal) and site 2 of In's 2 kinds (6 O at a mean 2.19 Å in the crystal). Its own record has further notes."}]}, {"quantity": "the mean of the two charges' relaxation energies, in eV", "methods_and_checks": ["DFT, in supercells of 120 to 224 sites, with the screened hybrid HSE06, r²SCAN with 1/ε∞ of exact exchange (DD-r²SCAN), the middle-range hybrid HISS and plain r²SCAN. Each has its own band edges and its own curves, along the line between the two charges' minima. A small v is a vacancy. These missed their lab check: 20 in HSE06, mostly in GaN, were too large by 0.17 eV on average (53% of their mean), as an offset and not a factor, though changes within a host were good to 28%."], "members": [{"member": "Al_In–N_O", "note": "It lies on site 1 of In's 2 kinds (6 O at a mean 2.18 Å in the crystal). Its own record has further notes.", "HSE06": 1.05, "HISS": 1.25, "r²SCAN": 0.87}, {"member": "Al_In–Mg_In", "note": "It lies on site 1 of In's 2 kinds (6 O at a mean 2.18 Å in the crystal) and site 2 of In's 2 kinds (6 O at a mean 2.19 Å in the crystal). Its own record has further notes. HSE06's and r²SCAN's rest on an extended curve.", "HSE06": 1.11, "DD-r²SCAN": 1.25, "HISS": 1.4, "r²SCAN": 0.74}, {"member": "Al_In–Zn_In", "note": "It lies on site 1 of In's 2 kinds (6 O at a mean 2.18 Å in the crystal) and site 2 of In's 2 kinds (6 O at a mean 2.19 Å in the crystal). Its own record has further notes. r²SCAN's rests on an extended curve.", "HSE06": 1.0, "DD-r²SCAN": 1.17, "HISS": 1.32, "r²SCAN": 0.53}]}, {"quantity": "the classical barrier to capturing an electron, in eV, where the level is in the gap and the curves give one under 2.5", "methods_and_checks": ["DFT, in supercells of 120 to 224 sites, with the screened hybrid HSE06, r²SCAN with 1/ε∞ of exact exchange (DD-r²SCAN), the middle-range hybrid HISS and plain r²SCAN. Each has its own band edges and its own curves, along the line between the two charges' minima. A small v is a vacancy. These missed their lab check: half of 16 in HSE06 were 0.12 to 2.3 eV where the measured activation energy is under 0.09, so a high one doesn't show that the real capture is slow."], "members": [{"member": "Al_In–N_O", "note": "It lies on site 1 of In's 2 kinds (6 O at a mean 2.18 Å in the crystal). Its own record has further notes.", "HSE06": 0.09, "DD-r²SCAN": 0.04, "HISS": 0.05}, {"member": "Al_In–Mg_In", "note": "It lies on site 1 of In's 2 kinds (6 O at a mean 2.18 Å in the crystal) and site 2 of In's 2 kinds (6 O at a mean 2.19 Å in the crystal). Its own record has further notes.", "HSE06": 0.03, "DD-r²SCAN": 0.08, "HISS": 0.07, "r²SCAN": 0.03}, {"member": "Al_In–Zn_In", "note": "It lies on site 1 of In's 2 kinds (6 O at a mean 2.18 Å in the crystal) and site 2 of In's 2 kinds (6 O at a mean 2.19 Å in the crystal). Its own record has further notes.", "HSE06": 0.02, "DD-r²SCAN": 0.07, "HISS": 0.06, "r²SCAN": 0.07}]}, {"quantity": "the classical barrier to capturing a hole, in eV, where the level is in the gap and the curves give one under 2.5", "methods_and_checks": ["DFT, in supercells of 120 to 224 sites, with the screened hybrid HSE06, r²SCAN with 1/ε∞ of exact exchange (DD-r²SCAN), the middle-range hybrid HISS and plain r²SCAN. Each has its own band edges and its own curves, along the line between the two charges' minima. A small v is a vacancy. These missed their lab check: half of 16 in HSE06 were 0.12 to 2.3 eV where the measured activation energy is under 0.09, so a high one doesn't show that the real capture is slow."], "members": [{"member": "Al_In–N_O", "note": "It lies on site 1 of In's 2 kinds (6 O at a mean 2.18 Å in the crystal). Its own record has further notes. HSE06's and DD-r²SCAN's rest on an extended curve."}, {"member": "Al_In–Mg_In", "note": "It lies on site 1 of In's 2 kinds (6 O at a mean 2.18 Å in the crystal) and site 2 of In's 2 kinds (6 O at a mean 2.19 Å in the crystal). Its own record has further notes. HSE06's, DD-r²SCAN's, HISS's and r²SCAN's rest on an extended curve.", "HSE06": 0.0, "DD-r²SCAN": 0.02, "HISS": 0.0, "r²SCAN": 0.02}, {"member": "Al_In–Zn_In", "note": "It lies on site 1 of In's 2 kinds (6 O at a mean 2.18 Å in the crystal) and site 2 of In's 2 kinds (6 O at a mean 2.19 Å in the crystal). Its own record has further notes. HSE06's, DD-r²SCAN's, HISS's and r²SCAN's rest on an extended curve.", "HSE06": 0.01, "HISS": 0.05, "r²SCAN": 0.01}]}]}